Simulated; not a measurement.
{"formula": "Ga3AlCl6", "space_group": "Cmc2_1", "property": "relaxed structure and formation energy", "method": {"name": "r²SCAN+rVV10", "program": "dft", "known_error": "On crystals of molecules or chains in our tests, it missed measured formation enthalpies by 0.07 eV per atom and volumes by 3% on average. Its competing phases and elements may have used any of our builds. Put on one zero, their energies agreed within 0.13 meV per atom in nine of ten, but about one magnetic run in fifty ended in another state."}, "notes": ["The hull is built from a list of measured and predicted phases of these elements, in the same method. Most of those were relaxed by a learned potential and then loosely by DFT, which in a few left the potential's cell as it was.", "A label such as Ga1 counts that element's sites, in the structure's order.", "The formation energy is relative to α-Ga, fcc Al and Cl₂ molecules.", "Our list of phases has no other structure of this formula, so none was compared.", "The gap of a halide in r²SCAN+rVV10 is typically 25 to 35% too narrow, by our tests."], "caution": "Some of these results are doubtful; see the notes after them.", "values": {"formation_energy_eV_per_atom": -1.192, "energy_above_hull_meV_per_atom": 117, "cohesive_energy_eV_per_atom": 3.26, "band_gap_eV": 3.33, "gap_is_direct": false, "least_direct_gap_eV": 3.42, "density_g_per_cm3": 2.66, "volume_Å3_per_atom": 27.98, "magnetic_order": "none", "dimensions_of_bonding": 1, "is_polar": true, "nearest_neighbours_Å": {"Al–Cl": 2.13, "Ga–Cl": 2.61}, "neighbours": {"Ga1": "7 Cl (5 at 2.87 to 3.01 and 2 at 3.38 Å)", "Ga2": "4 Cl (2 at 2.61 to 2.71 and 2 at 3.12 to 3.15 Å, the nearest two 82° apart) [GaCl₄, all to one side, with angles of 79 to 152°; 1 more Cl at 3.51 Å]", "Al": "4 Cl (1 at 2.13, 2 at 2.15 and 1 at 2.16 Å) [AlCl₄ tetrahedron]", "Cl1": "1 Al at 2.13 Å and 1 Ga at 3.01 Å (Al–Cl–Ga 147°)", "Cl2": "1 Al at 2.16 Å", "Cl3": "1 Al at 2.15 Å and 2 Ga at 3.12 and 3.38 Å", "Cl4": "4 Ga at 2.61 to 3.00 Å"}, "shortest_distances_of_other_pairs_Å": {"Ga–Ga": 3.77}, "lowest_mixture_of_other_formulas": [{"formula": "GaCl2", "space_group": "C2/m", "share_of_atoms": 0.45, "formation_energy_eV_per_atom": -1.258, "structure_is_by_analogy": true}, {"formula": "AlCl3", "space_group": "C2/m", "share_of_atoms": 0.4, "formation_energy_eV_per_atom": -1.856, "structure_is_from": "the Materials Project"}, {"formula": "Ga", "share_of_atoms": 0.15}], "energy_above_that_mixture_meV_per_atom": 117}, "structure": {"cell": {"a": 10.66, "b": 15.321, "c": 6.853}, "sites": [["Ga", "4a", 0, 0.0887, 0], ["Ga", "8b", 0.1771, 0.4151, 0.0471], ["Al", "4a", 0, 0.2799, 0.5796], ["Cl", "4a", 0, 0.2389, 0.2829], ["Cl", "4a", 0, 0.4211, 0.5808], ["Cl", "8b", 0.1637, 0.2349, 0.7317], ["Cl", "8b", 0.1807, 0.0213, 0.2722]], "relaxed_in": "r²SCAN+rVV10", "before_relaxation": {"source": "a calculated one from the Alexandria database", "space_group": "Cmc2_1", "cell": {"a": 11.708, "b": 15.194, "c": 7.241}, "sites": [["Ga", "4a", 0, 0.0896, 0], ["Ga", "8b", 0.2067, 0.4129, 0.0233], ["Al", "4a", 0, 0.3015, 0.5801], ["Cl", "4a", 0, 0.2833, 0.2861], ["Cl", "4a", 0, 0.4406, 0.6494], ["Cl", "8b", 0.1504, 0.2432, 0.704], ["Cl", "8b", 0.1602, 0.0132, 0.2623]]}}, "notes_on_the_results": {"notes": ["DFT reaches this structure both by itself and after a learned potential has taken the relaxation's first steps. No distortion of lower symmetry was looked for, except any that an order of spins or orbitals brings, so the crystal may be unstable against one.", "The crystal's relaxation moved far from the starting structure.", "Through its 7 Cl, Ga1 shares edges with 6 Ga and 1 Al, and corners with 2 Ga and 1 Al. Through its 4 Cl, Ga2 shares edges with 2 Ga, and corners with 4 Ga (Ga–Cl–Ga 74 to 136°) and 2 Al. Through its 4 Cl, Al shares an edge with 1 Ga, and corners with 5 Ga.", "The strongest bonds, judged by their lengths, form chains, and the shortest contact between those is Ga–Cl at 3.15 Å.", "The GaCl₂ in the mixture lies 30 meV per atom below a measured form, which is in space group Pnna (COD 2107309).", "No moments survive from a start with parallel spins.", "The band gap is indirect, from a point near k = (0.53, 0.17, 0.33) to the zone-boundary point k = (0, 1, 0). The least direct gap lies at the zone-boundary point k = (0, 1, 0). Here k is in the reciprocal axes of the conventional cell."]}, "run_times": {"relaxation_and_ground_state": ["r²SCAN+rVV10 single point (20 atoms, 24 k-points, spin-polarised): 12 s on 16 vCPUs (Intel Xeon).", "r²SCAN+rVV10 single point (20 atoms, 16 k-points, spin-polarised): 39 s on 4 vCPUs (Intel Xeon).", "r²SCAN+rVV10 relaxation, 4 runs (20 atoms): from 9 s (16 k-points, 2 steps) to 22 s (24 k-points, 10 steps) on 16 vCPUs (Intel Xeon), summing to 62 s.", "r²SCAN+rVV10 single point with band energies, 3 runs (20 atoms, 24 k-points): from 12 s (bands at 15 k-points) to 17 s (bands at 27 k-points) on 16 vCPUs (Intel Xeon), summing to 46 s.", "Together these used 35 vCPU-minutes."]}}